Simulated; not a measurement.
{"series": "Substitutional Cr at the Lomer edge dislocation in diamond-cubic elements", "what_changes": "the host", "about": "These values are gathered from the members' own records, and the series may have further members that aren't given here. A pair of members is compared in the methods that have both. The methods disagree on it if two put it in opposite orders, each by more than any stated margin, and it's otherwise too close to tell if one is within that margin. Signs are counted likewise. A percentage is null where the mean size is within the margin. Agreement between methods doesn't show that they're right.", "quantities": [{"quantity": "the binding energy at the best place found, with the Fermi level at mid-gap unless a note says otherwise, in eV (positive for attraction)", "methods_and_checks": ["Plane-wave PAW DFT, on periodic arrays of dislocations 1 to 4 nm apart. r²SCAN relaxed the structures, and the other methods are single points. This kind of calculation missed its small check against measurements. In Si, r²SCAN binds neutral O 44% and neutral B 90% more strongly than measured, and neutral Au 53% more weakly, though measurements average over sites. A weaker check of sites, mostly against images of nitride alloys, passed with 9 of 10: in eight cases in GaN, AlN and diamond (four from one experiment) r²SCAN puts the solute on the observed side of the core, as its size alone would, and in GaN it picks the dislocation that gathers more Al, but not the one that gathers more Mg. Binding energies in other hosts, and the charge levels, are unchecked."], "members": [{"member": "Si", "note": "Its charge is −1 at the core and 0 in the perfect crystal. Its record lists doubts."}, {"member": "Ge", "note": "Its charge is −2 at the core and 0 in the perfect crystal. Its Fermi level is 12% of the way up the gap. In r²SCAN the clean cell would itself take up charge at that Fermi level, so the neutral line isn't the true reference there. Its record lists other doubts.", "r²SCAN": 0.73, "HSE06": 0.86, "dielectric-dependent r²SCAN hybrid": 0.71}]}]}